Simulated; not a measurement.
{"material": "amorphous SiO₂/largely crystalline HfO₂ with an oxide layer of 50% Lu and 50% Sr", "family": "dipole layers between amorphous silica and largely crystalline hafnia", "design": {"dopant": "Sr", "codopant": "Lu", "share": 50}, "added_cations_1e14_per_cm2": {"Lu": 3.63, "Sr": 3.63}, "method": "Learned potentials made this structure. NEP89 quenched the two films, and PET-MAD relaxed them, and then, with every mass set to 25 u, melted the middle of the stack at 5000 K, held it at 3200 K for 4.5 ps, cooled it to 1400 K in 9 ps and then to 100 K, and relaxed it. r²SCAN at 500 eV (PAW, Γ point, dipole correction) then relaxed it for up to 12 steps, towards 0.12 eV/Å. Atoms tagged 0 stayed where the potentials put them, and those tagged 2 moved as one body. The undoped stacks' and crystalline oxides' values were calculated beforehand in the DFT code, with the same PAW files. A threshold shift is the vacuum step of a blank, which is the same stack with a layer of HfO₂, less this stack's.", "check_against_measurements": "This method missed its check: for six elements, differences between mean shifts were 0.32 V off, where 0.25 was allowed and predicting no change gives 0.44. That supports a large change's direction, and not its size. The other quantities are unchecked. No measured shift was compared for Lu. Measured with Sr alone, in other stacks: the most negative of five caps of unknown dose (Kirsch et al., Applied Physics Letters, 2008), whose shifts were 0.25 to 0.6 V in size (Sivasubramani et al., VLSI Symposium 2007).", "limits": "There is no silicon channel, gate metal or fixed charge, and the layer was put at the interface by hand. The potentials have no explicit long-range electrostatics. PET-MAD's energies favour large dipoles more than r²SCAN's do, so it probably exaggerates differences between layers. The slab's free faces can set its gap. The melt's height is fixed by an assumed volume for each oxide, which the added thickness mostly repeats.", "note": "This is one small glass. Its step scatters from glass to glass by 0.6 to 1.2 V, depending on the layer, so only the mean of many is a prediction. A state's shares are as the DFT code divides it among the atoms, and another division would give other shares.", "zero_of_the_shifts": "The blank only adds HfO₂ to HfO₂, which should shift nothing, yet its vacuum step lies 0.26 ± 0.05 V from that of the stack with no layer, for an unknown cause. So the zero of these shifts is unsure by about that much, and those from the blank were mostly more negative than the measured ones.", "threshold_shift_of_all_cells_V": {"mean": -0.801, "standard_error": 0.08, "cells": 128, "mean_from_the_stack_with_no_layer": -0.537}, "r2SCAN": {"vacuum_step_hafnia_less_silica_eV": -1.895, "slab_gap_eV": 3.337, "highest_filled_state_shares": {"Si": 0.05, "O": 0.94, "Hf": 0.0, "Lu": 0.0, "Sr": 0.01}, "lowest_empty_state_shares": {"Si": 0.0, "O": 0.39, "Hf": 0.6, "Lu": 0.0, "Sr": 0.0}, "threshold_shift_V": 0.415, "largest_force_left_eV_per_angstrom": 0.049, "dopants": {"Lu": {"effective_coordination_number": 5.19, "oxygen_bond_angstrom": 2.19, "share_of_its_oxygens_on_Si": 0.73, "share_of_its_oxygens_on_Hf": 0.41}, "Sr": {"effective_coordination_number": 4.67, "oxygen_bond_angstrom": 2.514, "share_of_its_oxygens_on_Si": 0.75, "share_of_its_oxygens_on_Hf": 0.4}}, "Si_O_Si_bridges": 38, "oxygens_on_one_Si": 20, "O_O_bonds": 0}, "structure_from_the_learned_potentials": {"cell_angstrom": [10.5, 10.5, 29.0], "elements": "Si O Si O O O O O O Si O O Si O O O Si O O O Si O O O Si O O O O O Si O Si Si Si Si Si Si O O O O O Si Si O O O Si O O Si O Si Si O O Si O Si O O O O Si O O O O O Si O O Hf O O O O O O O O Hf Hf O Hf O O Hf O O O O O O O O O Hf Hf Hf Hf Hf Hf Hf O Hf O O O O O Hf Hf Hf Hf O O O Hf O O O Hf O O O Hf O O O O O Hf Hf O O O O Hf O Hf O O Lu O O O Lu O O O O Lu Sr Sr Lu Sr O Sr O O", "tags": "001010011000010001111111000001010000111000110110110101100110010001101110211221221112112121212112221212111221111211212211222211222212122112121221111111111111111111", "positions_angstrom": [[4.132, 8.754, 5.856], [2.688, 8.373, 5.154], [9.273, 1.45, 14.39], [7.721, 10.191, 6.217], [9.748, 1.848, 12.877], [3.812, 10.216, 6.464], [1.936, 1.716, 5.974], [6.595, 3.878, 10.627], [4.384, 1.9, 14.674], [5.612, 3.394, 6.568], [0.353, 2.418, 8.064], [10.269, 0.332, 6.57], [8.254, 7.881, 8.391], [9.537, 2.684, 10.279], [8.756, 3.938, 7.826], [3.432, 5.638, 8.274], [9.342, 2.672, 8.658], [10.344, 4.645, 16.727], [2.402, 7.637, 12.336], [5.172, 4.631, 14.943], [2.386, 9.362, 12.107], [5.901, 5.631, 12.601], [5.483, 6.684, 17.988], [1.395, 6.521, 10.056], [0.407, 1.832, 6.526], [3.043, 1.366, 8.244], [9.001, 9.326, 8.374], [4.945, 4.82, 6.144], [0.233, 7.231, 5.475], [0.943, 9.096, 11.216], [9.237, 6.753, 5.914], [3.672, 7.615, 9.75], [8.638, 3.799, 6.199], [2.546, 6.866, 8.899], [3.883, 5.871, 6.719], [1.753, 7.31, 6.001], [1.032, 7.471, 11.371], [6.859, 4.329, 12.148], [1.461, 1.907, 11.498], [9.83, 2.774, 5.698], [2.514, 5.866, 5.824], [5.71, 3.415, 8.172], [0.358, 4.124, 12.042], [10.496, 2.583, 11.602], [7.04, 8.724, 5.998], [10.273, 5.288, 14.295], [10.367, 0.741, 15.378], [8.46, 1.379, 8.18], [0.783, 4.534, 15.39], [8.842, 2.877, 15.121], [4.424, 7.41, 6.744], [9.898, 5.257, 12.696], [5.634, 8.903, 5.194], [5.924, 6.046, 14.24], [8.081, 3.057, 16.536], [9.16, 6.843, 7.537], [8.917, 5.226, 5.486], [5.499, 2.987, 9.731], [7.669, 7.621, 9.832], [3.354, 1.25, 6.675], [6.888, 8.104, 7.52], [4.033, 3.462, 10.24], [7.098, 3.296, 5.902], [4.581, 2.198, 6.164], [8.854, 0.055, 7.33], [5.473, 1.388, 9.968], [4.855, 7.128, 14.739], [1.863, 7.658, 7.621], [8.392, 4.764, 12.393], [3.547, 10.024, 11.196], [4.87, 3.286, 13.981], [8.114, 7.74, 5.251], [9.16, 1.565, 23.792], [6.954, 1.477, 18.551], [5.238, 8.505, 19.791], [6.351, 1.563, 23.842], [9.161, 5.068, 23.789], [9.776, 8.129, 15.64], [1.421, 3.314, 22.03], [3.916, 8.564, 23.793], [8.01, 8.536, 20.131], [8.003, 5.1, 20.15], [1.434, 8.511, 18.508], [10.455, 10.312, 23.418], [8.034, 6.818, 18.179], [3.945, 3.558, 19.626], [3.911, 1.57, 23.788], [5.87, 3.138, 18.879], [7.788, 1.565, 22.319], [5.576, 0.053, 18.427], [3.952, 6.813, 21.833], [0.062, 9.864, 17.81], [9.167, 8.566, 23.792], [3.6, 3.602, 13.028], [8.161, 10.265, 18.212], [3.908, 5.068, 23.793], [6.35, 5.063, 23.843], [3.946, 3.321, 21.833], [6.689, 5.118, 18.677], [5.205, 6.814, 23.419], [6.782, 8.552, 18.409], [2.54, 5.066, 22.317], [9.916, 3.071, 19.744], [9.421, 6.782, 19.728], [4.093, 6.83, 19.702], [6.671, 3.315, 22.029], [10.458, 6.814, 23.414], [1.149, 3.229, 18.652], [2.294, 10.248, 13.445], [8.1, 1.527, 20.214], [3.36, 1.615, 19.976], [9.197, 3.313, 21.835], [1.436, 5.153, 18.214], [9.515, 10.226, 19.752], [7.788, 5.065, 22.318], [3.956, 10.2, 19.625], [9.2, 10.313, 21.835], [1.101, 5.065, 23.84], [1.985, 5.504, 15.888], [9.067, 9.752, 16.222], [1.101, 1.563, 23.846], [6.357, 8.566, 23.844], [6.674, 10.314, 22.026], [5.2, 3.315, 23.416], [2.798, 9.985, 18.022], [0.221, 1.27, 19.915], [6.676, 6.816, 22.032], [5.208, 10.313, 23.417], [1.424, 10.315, 22.03], [3.951, 10.311, 21.836], [0.228, 6.902, 18.082], [9.201, 6.816, 21.832], [0.006, 5.07, 19.797], [2.543, 8.566, 22.319], [2.537, 1.565, 22.319], [5.215, 5.189, 20.079], [2.663, 5.163, 20.147], [1.427, 6.816, 22.024], [8.823, 2.663, 17.989], [10.451, 3.313, 23.419], [0.103, 8.52, 20.06], [7.792, 8.565, 22.32], [1.108, 8.563, 23.842], [2.725, 8.536, 20.184], [3.242, 1.449, 10.21], [6.938, 1.884, 16.564], [1.309, 3.065, 15.014], [10.304, 6.699, 12.09], [3.966, 5.987, 16.369], [7.422, 6.25, 14.67], [7.478, 4.522, 16.842], [3.485, 4.334, 17.825], [6.309, 3.154, 13.163], [8.91, 6.318, 16.119], [1.41, 1.375, 17.24], [5.567, 9.033, 9.776], [2.35, 1.882, 13.601], [5.796, 10.456, 15.192], [2.807, 6.956, 18.069], [3.644, 5.495, 11.421], [8.116, 0.313, 14.54], [7.127, 8.894, 16.455]]}, "structure_after_r2SCAN": {"cell_angstrom": [10.5, 10.5, 29.0], "elements": "Si O Si O O O O O O Si O O Si O O O Si O O O Si O O O Si O O O O O Si O Si Si Si Si Si Si O O O O O Si Si O O O Si O O Si O Si Si O O Si O Si O O O O Si O O O O O Si O O Hf O O O O O O O O Hf Hf O Hf O O Hf O O O O O O O O O Hf Hf Hf Hf Hf Hf Hf O Hf O O O O O Hf Hf Hf Hf O O O Hf O O O Hf O O O Hf O O O O O Hf Hf O O O O Hf O Hf O O Lu O O O Lu O O O O Lu Sr Sr Lu Sr O Sr O O", "tags": "001010011000010001111111000001010000111000110110110101100110010001101110211221221112112121212112221212111221111211212211222211222212122112121221111111111111111111", "positions_angstrom": [[4.132, 8.754, 5.856], [2.688, 8.373, 5.154], [9.167, 1.382, 14.244], [7.721, 10.191, 6.217], [9.723, 1.79, 12.772], [3.812, 10.216, 6.464], [1.936, 1.716, 5.974], [6.633, 3.758, 10.568], [4.315, 1.842, 14.58], [5.612, 3.394, 6.568], [0.353, 2.418, 8.064], [10.269, 0.332, 6.57], [8.254, 7.881, 8.391], [9.513, 2.676, 10.265], [8.756, 3.938, 7.826], [3.432, 5.638, 8.274], [9.342, 2.672, 8.658], [10.23, 4.517, 16.604], [2.351, 7.574, 12.344], [5.099, 4.581, 14.86], [2.367, 9.292, 12.141], [5.84, 5.544, 12.496], [5.292, 6.612, 17.794], [1.384, 6.5, 10.036], [0.407, 1.832, 6.526], [3.043, 1.366, 8.244], [9.001, 9.326, 8.374], [4.945, 4.82, 6.144], [0.233, 7.231, 5.475], [0.948, 9.072, 11.208], [9.237, 6.753, 5.914], [3.657, 7.614, 9.764], [8.638, 3.799, 6.199], [2.546, 6.866, 8.899], [3.883, 5.871, 6.719], [1.753, 7.31, 6.001], [1.002, 7.445, 11.345], [6.82, 4.25, 12.077], [1.452, 1.872, 11.453], [9.83, 2.774, 5.698], [2.514, 5.866, 5.824], [5.71, 3.415, 8.172], [0.343, 4.105, 11.984], [10.492, 2.561, 11.548], [7.04, 8.724, 5.998], [10.152, 5.226, 14.199], [10.215, 0.67, 15.266], [8.46, 1.379, 8.18], [0.658, 4.443, 15.26], [8.73, 2.813, 14.953], [4.424, 7.41, 6.744], [9.837, 5.226, 12.592], [5.634, 8.903, 5.194], [5.837, 5.982, 14.124], [7.969, 2.964, 16.368], [9.16, 6.843, 7.537], [8.917, 5.226, 5.486], [5.512, 2.899, 9.694], [7.676, 7.607, 9.831], [3.354, 1.25, 6.675], [6.888, 8.104, 7.52], [4.058, 3.373, 10.241], [7.098, 3.296, 5.902], [4.581, 2.198, 6.164], [8.854, 0.055, 7.33], [5.482, 1.296, 9.918], [4.738, 7.064, 14.549], [1.863, 7.658, 7.621], [8.344, 4.713, 12.308], [3.564, 9.976, 11.289], [4.8, 3.235, 13.904], [8.114, 7.74, 5.251], [8.965, 1.492, 23.598], [6.768, 1.41, 18.342], [5.044, 8.425, 19.598], [6.156, 1.49, 23.648], [8.966, 4.994, 23.596], [9.584, 8.083, 15.496], [1.226, 3.241, 21.837], [3.721, 8.49, 23.599], [7.814, 8.474, 19.942], [7.812, 5.033, 19.95], [1.231, 8.443, 18.324], [10.26, 10.239, 23.225], [7.838, 6.767, 17.992], [3.769, 3.48, 19.425], [3.716, 1.497, 23.594], [5.676, 3.066, 18.676], [7.593, 1.491, 22.125], [5.396, -0.002, 18.303], [3.757, 6.74, 21.639], [-0.134, 9.802, 17.65], [8.972, 8.492, 23.599], [3.519, 3.566, 12.976], [7.968, 10.19, 18.029], [3.713, 4.994, 23.6], [6.155, 4.99, 23.65], [3.751, 3.248, 21.639], [6.499, 5.051, 18.482], [5.01, 6.741, 23.225], [6.579, 8.5, 18.215], [2.344, 4.992, 22.123], [9.751, 3.0, 19.579], [9.226, 6.716, 19.54], [3.905, 6.756, 19.517], [6.476, 3.241, 21.836], [10.263, 6.741, 23.221], [1.036, 3.162, 18.553], [2.249, 10.165, 13.488], [7.905, 1.46, 20.02], [3.184, 1.539, 19.79], [9.002, 3.24, 21.642], [1.271, 5.082, 18.063], [9.322, 10.161, 19.567], [7.593, 4.991, 22.125], [3.766, 10.126, 19.442], [9.005, 10.24, 21.641], [0.906, 4.992, 23.646], [1.835, 5.446, 15.714], [8.871, 9.705, 16.053], [0.906, 1.49, 23.652], [6.162, 8.492, 23.651], [6.479, 10.24, 21.833], [5.005, 3.241, 23.223], [2.607, 9.904, 17.85], [0.039, 1.195, 19.766], [6.481, 6.742, 21.838], [5.013, 10.239, 23.223], [1.229, 10.242, 21.837], [3.756, 10.238, 21.642], [0.029, 6.822, 17.89], [9.006, 6.742, 21.639], [-0.179, 5.008, 19.622], [2.348, 8.492, 22.125], [2.342, 1.492, 22.126], [5.039, 5.118, 19.894], [2.49, 5.103, 19.964], [1.232, 6.743, 21.831], [8.713, 2.536, 17.804], [10.256, 3.24, 23.225], [-0.09, 8.446, 19.882], [7.597, 8.491, 22.126], [0.912, 8.49, 23.648], [2.528, 8.457, 19.998], [3.257, 1.374, 10.21], [6.811, 1.808, 16.365], [1.191, 2.976, 14.911], [10.246, 6.68, 12.023], [3.799, 5.961, 16.197], [7.322, 6.203, 14.568], [7.381, 4.429, 16.704], [3.32, 4.289, 17.643], [6.241, 3.088, 13.095], [8.824, 6.23, 16.007], [1.229, 1.31, 17.114], [5.603, 8.996, 9.76], [2.288, 1.814, 13.54], [5.665, 10.322, 14.783], [2.615, 6.899, 17.884], [3.583, 5.421, 11.34], [8.001, 0.248, 14.318], [6.892, 8.896, 16.266]]}, "run_times": ["melt and quench of 2 cells with the learned potential PET-MAD, 64 runs (162 atoms): 1,963 to 6,374 s each on 4 vCPUs (AMD EPYC, Intel Xeon).", "r²SCAN relaxation, 128 runs (162 atoms): 132 to 959 s each on 16 vCPUs (AMD EPYC, Intel Xeon).", "HSE06 single point, 4 runs (162 atoms): 443 to 1,154 s each on 16 vCPUs (AMD EPYC, Intel Xeon)."]}